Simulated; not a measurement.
{"formula": "CuGeAsS", "space_group": "R3m", "property": "Seebeck coefficient against doping and temperature", "of": {"carriers": "holes"}, "method": {"name": "Boltzmann equation at a constant relaxation time, on HSE06's bands with spin–orbit coupling, as our own script fitted them to its levels and r²SCAN's", "program": "The DFT code and BoltzTraP2 26.3.1", "known_error": "In our tests on five undoped semimetals at 300 K, it had the wrong sign in two, and missed the measured coefficients by 8 to 79 μV/K, while it gave another, Fe₂VAl, a false gap of about 1 eV. In later tests with the DFT code on ScAs and WSi₂, whose bands overlap by over 1 eV, it had the right signs, and missed their small coefficients by up to 7 μV/K. In our tests on 16 doped crystals with gaps under 1 eV in r²SCAN, it missed 66 measured coefficients by 20 μV/K in the median, and nine in ten by under 70."}, "notes": ["BoltzTraP2 interpolated the bands from 325 k-points that symmetry leaves distinct, and misses further points near the edges by about 2 meV.", "The undoped values hang on the gap, and the coefficient above all on the assumption that electrons and holes have the same relaxation time. At 300 K they hold only for a perfect crystal, since a real one's defects can outnumber so few carriers.", "Each mass is that of one parabolic band with as many holes and the same conductivity or Seebeck coefficient. Those are of the holes alone, and count the undoped crystal's own among them.", "The values without an axis are for grains of all orientations side by side.", "While one sign of carrier conducts, the coefficient depends on how the relaxation time changes with energy, and not on its length. The second set of values has scattering in proportion to the density of states, which in doped crystals missed measurements by more, nearly always falling short, and sometimes had the wrong sign.", "The highest power factor is sought among the dopings of 10¹⁷ to 10²¹ per cm³ that give the coefficient the carriers' own sign, and leave the Fermi level within 0.5 eV of the gap.", "Doping only moves the Fermi level in the static crystal's bands, which is crude at 10²¹ per cm³. Phonon drag and polarons are left out, and whether the crystal can be so doped or so heated isn't calculated.", "The remaining notes are on the crystal's structure and ground state.", "r²SCAN puts Cu's and Ag's filled d levels too high, so such a compound's gap is typically 0.6 to 1.1 eV too narrow, and can close."], "caution": "Some of these results are doubtful; see the notes after them.", "structure": {"cell": {"a": 3.843, "c": 18.811}, "sites": [["Cu", "3a", 0, 0, 0], ["Ge", "3a", 0, 0, 0.4823], ["As", "3a", 0, 0, 0.8728], ["S", "3a", 0, 0, 0.3642]], "relaxed_in": "r²SCAN", "starting_structure": "a calculated one from the Alexandria database"}, "values": {"net_doping_per_cm3": [1e+18, 1e+19, 1e+20, 1e+21], "seebeck_coefficient_microvolt_per_K": {"300 K": [485, 288, 117, 31], "600 K": [224, 376, 197, 62], "900 K": [-139, 206, 245, 92]}, "seebeck_coefficient_with_scattering_by_density_of_states_microvolt_per_K": {"300 K": [434, 239, 72, 6], "600 K": [-340, 224, 141, 21], "900 K": [-228, -196, 153, 41]}, "seebeck_coefficient_by_axis_microvolt_per_K": {"a": {"300 K": [485, 289, 117, 31], "600 K": [243, 377, 196, 64], "900 K": [-117, 222, 246, 94]}, "c": {"300 K": [480, 285, 121, 27], "600 K": [121, 375, 199, 53], "900 K": [-234, 113, 241, 82]}}, "conductivity_over_relaxation_time_1e18_per_ohm_m_s": {"300 K": [0.065, 0.64, 5.9, 44], "600 K": [0.093, 0.57, 5.4, 42], "900 K": [0.69, 0.75, 5.0, 40]}, "conductivity_over_relaxation_time_by_axis_1e18_per_ohm_m_s": {"a": {"300 K": [0.084, 0.84, 7.6, 57], "600 K": [0.12, 0.74, 7.0, 55], "900 K": [0.84, 0.96, 6.5, 52]}, "c": {"300 K": [0.026, 0.26, 2.3, 18], "600 K": [0.042, 0.23, 2.2, 17], "900 K": [0.39, 0.34, 2.0, 16]}}, "undoped_seebeck_coefficient_microvolt_per_K": {"300 K": -411, "600 K": -229, "900 K": -180}, "undoped_seebeck_coefficient_with_scattering_by_density_of_states_microvolt_per_K": {"300 K": -680, "600 K": -332, "900 K": -222}, "undoped_seebeck_coefficient_by_axis_microvolt_per_K": {"a": {"300 K": -399, "600 K": -210, "900 K": -160}, "c": {"300 K": -471, "600 K": -315, "900 K": -264}}, "undoped_conductivity_over_relaxation_time_1e18_per_ohm_m_s": {"300 K": 0.00081, "600 K": 0.1, "900 K": 0.73}, "undoped_conductivity_over_relaxation_time_by_axis_1e18_per_ohm_m_s": {"a": {"300 K": 0.001, "600 K": 0.13, "900 K": 0.88}, "c": {"300 K": 0.00039, "600 K": 0.055, "900 K": 0.42}}, "undoped_carriers_of_each_sign_per_cm3": {"300 K": 2300000000000000.0, "600 K": 3.9e+17, "900 K": 3.6e+18}, "fermi_level_below_the_valence_band_top_eV": {"300 K": [-0.08, -0.02, 0.07, 0.31], "600 K": [-0.22, -0.1, 0.04, 0.3], "900 K": [-0.28, -0.2, -0.01, 0.28]}, "conductivity_mass_in_electron_masses": {"300 K": [0.44, 0.44, 0.48, 0.64], "600 K": [0.49, 0.5, 0.52, 0.67], "900 K": [0.55, 0.55, 0.57, 0.7]}, "seebeck_mass_in_electron_masses": {"300 K": [0.93, 0.93, 0.94, 1.0], "600 K": [0.98, 0.98, 1.0, 1.1], "900 K": [1.0, 1.0, 1.0, 1.1]}, "highest_power_factor_over_relaxation_time_1e10_W_per_m_K2_s": {"300 K": 8.1, "600 K": 23, "900 K": 39}, "doping_at_that_power_factor_per_cm3": {"300 K": 7e+19, "600 K": 3e+20, "900 K": 4e+20}, "seebeck_coefficient_at_that_power_factor_microvolt_per_K": {"300 K": 136, "600 K": 134, "900 K": 146}, "gap_of_these_bands_eV": 0.4}, "ground_state": {"method": "r²SCAN", "program": "dft", "energy_above_hull_meV_per_atom": 0, "magnetic_order": "none"}, "notes_on_the_results": {"notes": ["The bands are r²SCAN's, corrected by a fit to HSE06's own levels at 74 k-points. Near the edges the fit misses a point that is left out of it by about 9 meV, on average.", "The bands have a gap of 0.40 eV, against an overlap of 0.03 eV in r²SCAN with spin–orbit coupling.", "Within 0.3 eV of their top, the valence bands have maxima at Γ (one valley, shared by 2 bands).", "If the real crystal has a gap, even HSE06 may leave it too narrow or closed, since the structure was relaxed without one, which can move the bonds that set it.", "The undoped crystal's own electrons and holes change the coefficient by 10 μV/K or more up to 10¹⁸ per cm³ at 600 K and up to 10¹⁹ at 900 K, and the second set's often at heavier doping and lower temperature too. Those values, of which some even have their sign reversed, hang on the gap, and on giving electrons and holes the same relaxation time."]}, "run_times": {"this_property": ["r²SCAN+SOC single point with band energies, 7 runs (4 atoms, 864 k-points): from 10 s (bands at 4 k-points) to 22 s (bands at 171 k-points) on 16 vCPUs (AMD EPYC), summing to 1.8 min.", "Gaussian-process model of a hybrid's correction to the bands, 4 runs: 1 to 2 s each on 4 vCPUs (Intel Xeon), summing to 7 s.", "HSE06+SOC single point with band energies, 3 runs (4 atoms, 108 k-points, light settings): from 69 s to 74 s (both of those: bands at 18 k-points) on 16 vCPUs (AMD EPYC), summing to 3.5 min.", "BoltzTraP2, band interpolation and Boltzmann transport (4 atoms, 8 bands, 325 irreducible k-points): 22 s on 4 vCPUs (Intel Xeon).", "BoltzTraP2, band interpolation and search for valleys (4 atoms, 8 bands, 325 irreducible k-points): 22 s on 4 vCPUs (Intel Xeon).", "Together these used 90 vCPU-minutes."]}}